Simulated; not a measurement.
{"fragment": "RuO(Me-amd)", "formula": "RuC4H9N2O", "abbreviations": {"Me-amd": "N,N'-dimethylacetamidinate, C4H9N2"}, "face": "Ru(10-15)", "about": "Part of a network of reactions for the thermal atomic layer deposition of Ru on itself. The slab was cut from the crystal at rev-vdW-DF2's lattice (a = 2.711, c = 4.276 Å), and is 7.2 Å thick, with its lowest 50% of atoms held. It has narrow (0001) terraces, between steps of both close-packed sorts. In rev-vdW-DF2's tests of this slab with Cl, CO and an adatom, a finer k-mesh than the energies' moved an energy of adsorption by up to 0.01 eV (0.6%), a wider cell (where the site was the same) by 0.01 eV (0.6%), and more held layers by 0.13 eV (7.0%), where the percentages are of those energies' mean size.", "method": "Plane-wave PAW DFT. rev-vdW-DF2 made the structures and vibrations, from starts that learned potentials proposed, and r²SCAN+rVV10, optB88-vdW and RPBE are single points on those structures. optB88-vdW is close kin to rev-vdW-DF2, so their agreement shows little, and RPBE has no dispersion, so it binds large fragments too weakly. A star marks what is adsorbed. Each fragment is alone in its cell on a clean face, where a film that grows is crowded and rough. Energies are electronic, with no zero-point energy unless they say so. The slab is Ru80, with its lowest 40 atoms held, in a cell of 1.35 nm² by 25 Å, with a dipole correction. Its k-mesh is 2×2 shifted for structures and 3×3 for energies, which are extrapolated from a Gaussian smearing of 0.2 eV. Each energy had a search for lower electronic states. rev-vdW-DF2's also tested for a magnet, and the other methods have spin only where it found one. Free molecules and solids were relaxed in rev-vdW-DF2 too, in cells and meshes of their own, and each method has one cutoff for them and the slab. Atoms count as bonded within 1.22 times the sum of their covalent radii plus 0.1 Å, and hollows of different stacking aren't told apart. Wavenumbers are with the slab held still, so by the reduced mass the stretch of a bond to one of its atoms is too low, by up to about half where that atom is much the lighter.", "search": "The learned potential PET-MAD relaxed 112 starts, which were made by docking it at random sites. It then tried 96 changes to the lowest. Another learned potential relaxed 144 more starts. DFT relaxed 4 of the proposed structures.", "known_errors": ["Against 9 binding energies of H, O and small molecules on Ru, Rh and Ir, derived from measurements, the mean absolute error was 0.33 eV (29% of the mean size) in rev-vdW-DF2, 0.49 (43%) in r²SCAN+rVV10, 0.33 (29%) in optB88-vdW and 0.29 (25%) in RPBE. In rev-vdW-DF2, all of them were too strong. RPBE's error is mostly that of NH₃ and two alkanes, which it binds too weakly or not at all. In rev-vdW-DF2, 7 differences between them of over 0.2 eV (0.61 on average) were 25% off, and 100% had the right sign. So rev-vdW-DF2 missed our pass mark (0.2 eV and 25%, with differences under 50% off and 85% right in sign). Trends between faces are barely tested. No measured case had a halogen, a precursor or a large ligand, or was on Mo or a compound.", "In all 26 whole reactions that were checked against tabulated enthalpies (of metal halides, carbonyls and RuO₄), all four methods put the way from the gaseous precursor to the film too far uphill, by a mean 1.6 to 1.9 eV a molecule (47% to 57% of the mean size). Their spread doesn't show this error, and how it's shared among the steps is unknown.", "A random 75 early fragments were searched again, about three times as hard and from another seed. In rev-vdW-DF2 that found a state over 0.1 eV lower (3% of a mean formation energy) in 6 of them, by at most 0.8 eV. The larger ones among them had had about 50 to 65 starts on PET-MAD, where later ones have 112."], "first_starts_that_became_something_else_on_PET-MAD": {"Ru(Me-amd)* + O*": 2, "RuO(CH3NC(CH3)NCH2)* + H*": 1}, "formation_energy_eV": {"reaction": "Ru(solid) + 4 CH4(g) + 2 NH3(g) + H2O(g) → RuO(Me-amd)* + 7.5 H2(g)", "rev-vdW-DF2": 1.92, "r²SCAN+rVV10": 2.27, "optB88-vdW": 1.8, "RPBE": 4.76, "range": "2.96 eV, 110% of their mean size (0.47 eV without RPBE)", "signs": "agree"}, "in_rev-vdW-DF2": {"bonded": "Ru to 5 Ru; N to 2 Ru; C to 1 Ru; N to 1 Ru; O to 2 Ru", "bonds_to_the_slab_Å": {"Ru1–Ru(s)": [2.53, 2.57, 2.64, 2.7, 2.79], "N6–Ru(s)": [2.09, 2.16], "C7–Ru(s)": [2.11], "N12–Ru(s)": [2.1], "O17–Ru(s)": [1.97, 2.03]}, "own_bonds_Å": {"C2–N6": 1.47, "N6–C7": 1.4, "C7–C8": 1.51, "Ru1–N12": 2.03, "C7–N12": 1.46, "N12–C13": 1.48, "Ru1–O17": 1.96}, "bader_charge_e": -1.05, "bader_charges_e": {"Ru1": 0.46, "C2": 0.32, "N6": -1.03, "C7": 0.56, "C8": 0.02, "N12": -0.95, "C13": 0.27, "O17": -0.89}, "work_function_eV": {"clean": 4.87, "with_it": 4.22}, "d_band_centre_of_the_bonded_atoms_when_clean_eV": -1.44, "largest_move_of_a_slab_atom_Å": 0.19, "wavenumbers_cm-1": "97 115 120 130 149 161 179 184 196 218 226 260 299 319 348 358 376 416 498 544 568 644 756 887 973 1007 1038 1073 1076 1096 1128 1172 1258 1345 1368 1392 1411 1413 1418 1423 1428 1440 2899 2907 2915 2960 2984 2989 3014 3022 3025", "poses_and_their_eV_above_it_on_the_structures_mesh": [["Ru to 5 Ru; N to 2 Ru; C to 1 Ru; N to 1 Ru; O to 2 Ru", 0.0], ["Ru to 5 Ru; N to 1 Ru (×2); O to 2 Ru", 0.39], ["Ru to 5 Ru; N to 1 Ru (×2); O to 1 Ru", 0.52], ["Ru to 5 Ru; N to 1 Ru (×2); O to 2 Ru", 0.63]], "structure_Å": "Ru1 0.00 0.00 0.77; C2 -4.89 -1.93 2.43; H3 -5.31 -0.96 2.71; H4 -4.57 -2.47 3.34; H5 -5.68 -2.51 1.93; N6 -3.76 -1.80 1.50; C7 -2.76 -0.84 1.72; C8 -2.81 0.08 2.92; H9 -2.02 0.84 2.82; H10 -3.77 0.60 2.99; H11 -2.65 -0.48 3.86; N12 -1.43 -1.32 1.35; C13 -0.91 -2.36 2.27; H14 -0.71 -1.92 3.26; H15 0.03 -2.77 1.86; H16 -1.64 -3.18 2.36; O17 1.83 0.32 1.40; Ru(s) 0.70 0.12 -1.66; Ru(s) -1.68 1.27 -0.82; Ru(s) -1.40 -1.54 -0.74; Ru(s) 2.05 1.76 0.08; Ru(s) 2.35 -1.12 0.06; Ru(s) -3.71 -0.35 -0.10; Ru(s) -3.48 -3.07 -0.13"}, "run_times": ["a search for a fragment's poses with the learned potential PET-MAD (97 atoms): 875 s on 16 vCPUs (AMD EPYC).", "relaxations with a learned potential, and not DFT (97 atoms): 33 s on one shared H100.", "rev-vdW-DF2 relaxation of a slab, 5 runs (80 to 97 atoms): 45 to 590 s each on 16 vCPUs (AMD EPYC, Intel Xeon).", "rev-vdW-DF2 single point on a slab, with a search for lower electronic states, 3 runs (80 to 97 atoms): 31 to 553 s each on 16 vCPUs (AMD EPYC).", "r²SCAN+rVV10 single point on a slab, with a search for lower electronic states, 2 runs (80 to 97 atoms): 170 to 359 s each on 16 vCPUs (AMD EPYC, Intel Xeon).", "optB88-vdW single point on a slab, with a search for lower electronic states, 2 runs (80 to 97 atoms): 45 to 70 s each on 16 vCPUs (AMD EPYC).", "RPBE single point on a slab, with a search for lower electronic states, 2 runs (80 to 97 atoms): 39 to 177 s each on 16 vCPUs (AMD EPYC, Intel Xeon).", "rev-vdW-DF2 force constants of an adsorbate by finite differences in the DFT code, 3 runs (97 atoms): 877 to 1,186 s each on 16 vCPUs (AMD EPYC)."]}